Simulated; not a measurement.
{"formula": "LaRhPdAs2", "space_group": "P4/nmm", "property": "band gap", "method": {"name": "HSE06, without phonons or spin–orbit coupling", "program": "dft", "known_error": "In our tests HSE06 closed several narrow gaps, of up to 0.3 eV, and an optical one of 0.75 eV. A zero can also be false where the real crystal has a lower symmetry."}, "values": {"band_gap_eV": 0.0}, "structure": {"origin_choice": 2, "cell": {"a": 4.401, "c": 9.869}, "sites": [["La", "2c", 0.25, 0.25, 0.2525], ["Rh", "2c", 0.25, 0.25, 0.6113], ["Pd", "2a", 0.75, 0.25, 0], ["As", "2b", 0.75, 0.25, 0.5], ["As", "2c", 0.25, 0.25, 0.8594]], "relaxed_in": "r²SCAN", "starting_structure": "a calculated one from the Open Quantum Materials Database"}, "ground_state": {"method": "r²SCAN", "program": "dft", "energy_above_hull_meV_per_atom": 0, "band_gap_eV": 0.0, "magnetic_order": "none"}, "run_times": {"this_property": ["HSE06 single point with band energies (10 atoms, 72 k-points, bands at 7 k-points): 24 s on 16 vCPUs (AMD EPYC)."]}}